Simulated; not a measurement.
{"formula": "NiSe", "space_group": "P6_3/mmc", "property": "band gap and magnetic moments under pressure", "method": {"name": "r²SCAN, from cells of slightly less and more volume with the shape and atoms relaxed, at 0 K", "program": "dft", "known_error": "In our tests of r²SCAN on nine mostly stiff crystals without moments, the gap's dE/d ln V was on average 1.0 eV from the measured one and its dE/dP 7 meV per GPa, though a soft crystal's error per GPa can be many times that, and those tests say nothing of a magnet's slopes."}, "notes": ["The remaining notes are on the crystal's structure and ground state.", "r²SCAN's large moments can open a gap in a chalcogenide or pnictide of Fe, Co or Ni that is really a metal, as FeSe is, though a real gap may also be over twice as wide.", "r²SCAN can choose the wrong magnetic order, or give one to a crystal that really has none."], "structure": {"cell": {"a": 3.681, "c": 5.502}, "sites": [["Ni", "2a", 0, 0, 0], ["Se", "2c", "1/3", "2/3", 0.25]], "relaxed_in": "r²SCAN", "starting_structure": "a measured one from the Crystallography Open Database"}, "values": {"gap_slope_with_pressure_meV_per_GPa": -26.8, "gap_slope_with_log_volume_eV": 2.55, "least_direct_gap_slope_with_log_volume_eV": 2.54, "log_moment_slope_with_log_volume": 0.96, "hydrostatic_bulk_modulus_GPa": 95.3}, "ground_state": {"method": "r²SCAN", "program": "dft", "energy_above_hull_meV_per_atom": 0, "band_gap_eV": 0.21, "magnetic_order": "antiferromagnetic"}, "notes_on_the_results": {"notes": ["With 1% less and more volume (steps of 0.01 in ln V), and the shape and atoms relaxed, in the same magnetic order, the pressure changes by +0.97 and −0.93 GPa, which is a bulk modulus of 95.3 GPa. Each 1% of volume changes a by 0.28% and c by 0.45%.", "The r²SCAN gap changes by −26 meV when squeezed and by +25 meV when stretched, so dE/d ln V is 2.55 eV and dE/dP is −26.8 meV per GPa.", "The least direct gap changes by −26 meV when squeezed and by +25 meV when stretched, so its dE/d ln V is 2.54 eV and its dE/dP is −26.7 meV per GPa.", "The integral of the spin density's size, which is 0.69 μB per atom, changes by −0.98% when squeezed and by +0.95% when stretched, so d ln m/d ln V is 0.96."]}, "run_times": {"this_property": ["r²SCAN relaxation in a fixed cell, 5 runs (4 atoms, 700 k-points, spin-polarised, 1 step): 12 to 13 s each on 4 vCPUs (AMD EPYC), summing to 63 s.", "r²SCAN single point with band energies, 3 runs (4 atoms, 700 k-points, bands at 260 k-points, spin-polarised): 18 to 19 s each on 4 vCPUs (AMD EPYC), summing to 55 s.", "Together these used 7.9 vCPU-minutes."]}}